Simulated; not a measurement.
{"material": "Zr₂Si on ZnO(000-1)", "family": "contacts to zinc oxide and gallium oxide", "design": {"semiconductor": "ZnO", "face": "(000-1)", "contact": "Zr2Si"}, "name": "Zr₂Si on ZnO(000-1)", "semiconductor": "ZnO", "semiconductor_face": "(000-1)", "contact": "Zr2Si", "contact_structure": "relaxed from COD 2310931", "contact_space_group": "I4/mcm", "spin": "none, so any magnetic order is left out", "terminating_element": null, "segregated_element": null, "method": "Periodic cells of alternating semiconductor and contact, each with two interfaces and its own orientation of the contact, which takes the strain. The learned potential PET-MAD chose each cell's endings and arrangement. Our DFT code then relaxed all but the semiconductor's middle in r²SCAN (PAW, 480 eV). A barrier joins r²SCAN's Fermi level to the bulk's HSE06 band edges through the electrostatic potential in that middle, with spin–orbit coupling in the valence edge. It is the named face's, and the interface energy is the mean of that face's and the opposite one's. The interface energy is against the bulk semiconductor and the strained contact, whose strain energy is the learned potential's, at the chemical potentials given, which are in the middle of any range that is left free, and against the pure element for any added atoms. That with no reservoir has each cell at the potentials that favour it least, of those that the two crystals allow. A relaxation has settled once its forces are under 0.12 eV/Å and the next step promises under 0.03 eV, or once they are under 0.35 eV/Å and two steps have gained under 0.03 eV.", "check_against_measurements": {"summary": "This method failed its comparison with measurements on such contacts. Against published electron barriers of 28 contacts on ZnO and β-Ga₂O₃, it was 0.57 eV off (root mean square), and 0.28 eV too low on average. The difference between two contacts was 0.75 eV off, which is worse than the 0.25 eV of predicting none, as it makes barriers vary with the metal far more than measured ones do. Compounds and interface energies are unchecked. That comparison came before the search was made to favour stoichiometric faces, and a rerun of most of its cases was still worse than predicting none. The calculated gaps of ZnO and β-Ga₂O₃ are only 2.50 and 4.19 eV, against a measured 3.35 (as quoted in Allen's thesis, University of Canterbury, 2008) and 4.88 (as quoted by Mock et al., Physical Review B 96, 245205, 2017), so hole barriers are probably too low. So these values are this method's, and aren't known to be a real contact's.", "properties": {}}, "notes": ["on this polar face the barrier is rough, as the potential's slope in the semiconductor's middle is followed in a straight line to the face", "every interface is clean and at 0 K; the search lets the outer 3 to 4 Å of each crystal mix, which for a reactive metal can take up most or all of the contact, as that may be only 11 Å thick", "the search is short and can miss the lowest arrangement, and the barriers have no image lowering or band bending", "the k-mesh is shifted to leave out the zone's centre, so states at a band's very edge aren't sampled; a negative barrier means that the Fermi level lies in the band, and its size is rough", "VASP supplied the band edges' small steps from the k-mesh to the true extrema, and the spin–orbit shift", "in choosing the cells, any more or less O than a stoichiometric face has was priced at whichever end of the semiconductor's range of chemical potentials favours it least", "the search could add or remove outer atoms, so the element that meets the contact needn't be the one that usually ends this face"], "caution": "Some of these results are doubtful; see the notes after them.", "electron_barrier_eV": -0.37, "hole_barrier_eV": 2.87, "hse06_band_gap_eV": 2.5, "interface_energy_J_per_m2": -6.3, "interface_energy_with_no_reservoir_J_per_m2": -2.68, "values_are": "means over the cells", "cells_without_a_result": 0, "barrier_standard_error_eV": 0.27, "barrier_standard_error_is": "from the 0.27 eV by which such a contact's cells usually scatter", "chemical_potentials_against_the_elements_eV": {"Zn": -1.64, "O": -1.64, "Zr": -0.63, "Si": -1.25}, "cells": [{"contact_face": "(110)", "contact_strains_percent": [5.9, 3.6], "area_angstrom2": 27.3, "formula": "O30Si4Zn24Zr12", "electron_barrier_eV": -0.37, "hole_barrier_eV": 2.87, "interface_energy_J_per_m2": -6.3, "rough_electron_barrier_at_the_opposite_face_eV": 0.05, "depth_of_the_deepest_atom_whose_bonding_differs_from_the_bulks_angstrom": 5.2, "k_mesh": [6, 6, 1], "largest_force_eV_per_angstrom": 0.156, "relaxation_settled": true, "thickest_mixed_layer_angstrom": 2.8, "contact_atoms": 16, "contact_atoms_over_3.6_angstrom_from_the_semiconductors": 3, "structure_from_the_learned_potential": {"lattice_angstrom": [[4.858, 2.805, 0.0], [-4.858, 2.805, 0.0], [-0.402, 2.738, 34.636]], "species": ["Zr", "Zr", "Zr", "O", "O", "O", "O", "Zr", "Zr", "O", "O", "O", "Zn", "Zn", "Zn", "Zn", "Zn", "Zn", "O", "O", "O", "Zn", "Zn", "Zn", "O", "O", "O", "Zn", "Zn", "Zn", "O", "O", "O", "Zn", "Zn", "Zn", "O", "O", "O", "Zn", "Zn", "Zn", "O", "O", "O", "Zn", "Zn", "Zn", "O", "O", "O", "Zn", "Zn", "Zn", "O", "O", "O", "Zr", "Zr", "O", "O", "Zr", "Si", "Si", "Zr", "Zr", "Zr", "Zr", "Si", "Si"], "cartesian_positions_angstrom": [[-1.574, 2.021, -14.009], [1.568, 1.944, -12.654], [0.079, 4.942, -12.59], [-0.44, 1.353, -12.221], [-2.77, 2.676, -12.272], [3.251, 1.985, -11.32], [0.788, 3.297, -11.043], [-1.322, 2.731, -10.76], [2.107, 2.574, -9.463], [-1.332, 1.229, -9.435], [-3.059, 3.394, -9.667], [1.211, 2.788, -7.678], [-3.036, 2.836, -7.728], [-0.594, 1.416, -7.6], [-0.502, 4.185, -7.841], [-1.622, 2.779, -5.615], [0.042, 0.023, -5.604], [1.623, 2.809, -5.585], [1.651, 0.959, -4.901], [-1.623, 0.905, -4.904], [-0.004, 3.755, -4.969], [1.619, 0.935, -2.929], [-1.619, 0.935, -2.929], [0.0, 3.74, -2.929], [-1.619, 2.805, -2.296], [0.0, 0.0, -2.296], [1.619, 2.805, -2.296], [-1.619, 2.805, -0.316], [0.0, 0.0, -0.316], [1.619, 2.805, -0.316], [1.619, 0.935, 0.316], [-1.619, 0.935, 0.316], [0.0, 3.74, 0.316], [1.619, 0.935, 2.296], [-1.619, 0.935, 2.296], [0.0, 3.74, 2.296], [-1.619, 2.805, 2.929], [0.0, 0.0, 2.929], [1.619, 2.805, 2.929], [-1.622, 2.801, 4.892], [-0.001, -0.004, 4.894], [1.617, 2.799, 4.9], [1.62, 0.927, 5.55], [-1.618, 0.933, 5.544], [-0.006, 3.738, 5.542], [-1.621, 0.934, 7.499], [-0.004, 3.726, 7.498], [-3.235, 3.722, 7.507], [1.602, 2.805, 8.122], [-4.841, 2.802, 8.181], [-1.612, 2.775, 8.202], [4.354, 2.619, 10.04], [1.914, 2.602, 10.072], [-1.671, 3.295, 10.09], [0.484, 3.358, 11.079], [-2.081, 1.951, 11.465], [0.439, 0.7, 11.496], [1.098, 4.767, 12.65], [-0.443, 2.117, 12.685], [-1.005, 4.212, 12.777], [1.13, 2.983, 13.798], [2.884, 1.974, 14.383], [-1.896, 2.023, 15.166], [0.464, 0.459, 15.166], [0.503, 3.338, 15.963], [-2.751, 3.448, 17.434], [3.639, 3.299, 17.422], [0.442, 3.383, 18.888], [0.43, 0.58, 19.725], [-1.965, 1.962, 19.724]]}, "structure_relaxed_in_r2scan": {"lattice_angstrom": [[4.858, 2.805, 0.0], [-4.858, 2.805, 0.0], [-0.36, 2.635, 34.565]], "species": ["Zr", "Zr", "Zr", "O", "O", "O", "O", "Zr", "Zr", "O", "O", "O", "Zn", "Zn", "Zn", "Zn", "Zn", "Zn", "O", "O", "O", "Zn", "Zn", "Zn", "O", "O", "O", "Zn", "Zn", "Zn", "O", "O", "O", "Zn", "Zn", "Zn", "O", "O", "O", "Zn", "Zn", "Zn", "O", "O", "O", "Zn", "Zn", "Zn", "O", "O", "O", "Zn", "Zn", "Zn", "O", "O", "O", "Zr", "Zr", "O", "O", "Zr", "Si", "Si", "Zr", "Zr", "Zr", "Zr", "Si", "Si"], "cartesian_positions_angstrom": [[-1.555, 2.17, -14.021], [1.562, 2.056, -12.672], [0.079, 5.029, -12.612], [-0.428, 1.427, -12.19], [-2.783, 2.796, -12.274], [3.246, 2.114, -11.302], [0.831, 3.422, -11.081], [-1.302, 2.884, -10.823], [2.102, 2.689, -9.485], [-1.402, 1.453, -9.317], [-3.142, 3.532, -9.658], [1.177, 2.795, -7.662], [-2.316, 2.832, -7.945], [-0.096, 1.108, -7.747], [-0.304, 4.252, -7.953], [-1.638, 2.77, -5.622], [0.01, -0.017, -5.561], [1.609, 2.785, -5.574], [1.618, 0.936, -4.889], [-1.649, 0.9, -4.904], [-0.014, 3.724, -4.931], [1.619, 0.935, -2.929], [-1.619, 0.935, -2.929], [0.0, 3.74, -2.929], [-1.619, 2.805, -2.296], [0.0, 0.0, -2.296], [1.619, 2.805, -2.296], [-1.619, 2.805, -0.316], [0.0, 0.0, -0.316], [1.619, 2.805, -0.316], [1.619, 0.935, 0.316], [-1.619, 0.935, 0.316], [0.0, 3.74, 0.316], [1.619, 0.935, 2.296], [-1.619, 0.935, 2.296], [0.0, 3.74, 2.296], [-1.619, 2.805, 2.929], [0.0, 0.0, 2.929], [1.619, 2.805, 2.929], [-1.627, 2.796, 4.897], [-0.004, -0.004, 4.897], [1.615, 2.797, 4.907], [1.616, 0.923, 5.545], [-1.62, 0.929, 5.543], [-0.012, 3.736, 5.53], [-1.623, 0.917, 7.512], [-0.012, 3.726, 7.494], [-3.239, 3.725, 7.515], [1.592, 2.804, 8.091], [-4.845, 2.794, 8.178], [-1.62, 2.77, 8.18], [4.383, 2.56, 10.065], [1.886, 2.622, 10.081], [-1.671, 3.287, 10.08], [0.394, 3.461, 10.922], [-2.105, 1.968, 11.434], [0.44, 0.762, 11.44], [1.084, 4.835, 12.644], [-0.451, 2.173, 12.644], [-0.974, 4.248, 12.767], [1.237, 2.975, 13.596], [2.897, 1.998, 14.372], [-1.844, 2.034, 15.128], [0.488, 0.511, 15.122], [0.543, 3.38, 15.892], [-2.697, 3.457, 17.398], [3.704, 3.315, 17.41], [0.494, 3.396, 18.817], [0.5, 0.586, 19.667], [-1.939, 1.983, 19.67]]}}], "notes_on_the_results": {"notes": ["in cell 1 one or more of the contact's atoms have at least four O neighbours, as in their oxide, which the mixed layer's thickness can miss; the barrier is that of this reacted interface", "in cell 1 the two interfaces together hold much more O than the semiconductor's formula gives, as the search could add and remove atoms; a real contact with less O to draw on could have another barrier", "at electron barriers under 0.37 eV the Fermi level is inside r²SCAN's own conduction band, whose electrons may hold the barrier up", "in its cell the two crystals have mixed, so the interface isn't abrupt: the barrier there is that of the mixed layer found, and not of the contact's own crystal and face, and the interface energy includes the heat of that reaction, as far as this thin cell and short search let it go", "the search could add or remove atoms at the chemical potentials given, as if from a reservoir, and the interface energy includes what that gained; had the two crystals been their only source, with pure elements left over, the same cells would give −2.68 J/m², or less if those elements reacted in turn"]}, "run_times": ["structure search with the learned potential PET-MAD, 3 runs (70 to 150 atoms): 253 to 484 s each on 16 vCPUs (AMD EPYC).", "r²SCAN relaxation in our DFT code (70 atoms): 415 s on 16 vCPUs (Intel Xeon).", "r²SCAN single point in our DFT code (70 atoms): 245 s on 16 vCPUs (Intel Xeon)."]}